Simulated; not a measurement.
{"formula": "CsYMgS3", "space_group": "Cmcm", "property": "Bader charges", "method": {"name": "r²SCAN+rVV10, with Bader's analysis of the density", "program": "our DFT code", "known_error": "In our tests on over 100 crystals, our DFT code's and VASP's mean charges of an element differed by 0.01 e in the median, and by about 0.3 e at most, in perchlorates, where our DFT code's match a calculation with all the electrons."}, "notes": ["Sites are numbered by element in the order of the structure's list, and are given only where an element's atoms differ by 0.05 e or more.", "A Bader charge is not an oxidation state: in a salt it's usually smaller, and in an alloy it also counts how the atoms share the space.", "Our own script averages the atoms' charges, and gives any maximum of the density on a bond between two like atoms of a non-metal or metalloid to those atoms.", "The remaining notes are on the crystal's structure and ground state.", "The gap in r²SCAN+rVV10 is typically 20 to 30% too narrow, by our tests."], "values": {"mean_charges_e": {"Cs": 0.83, "Y": 2.03, "Mg": 1.66, "S": -1.51}, "charges_of_unlike_sites_e": {"S1": -1.55, "S2": -1.48}, "mean_basin_volumes_Å3": {"Cs": 37.8, "Y": 14.5, "Mg": 5.9, "S": 36.4}}, "structure": {"cell": {"a": 4.087, "b": 15.264, "c": 10.752}, "sites": [["Cs", "4c", 0, 0.2635, 0.25], ["Y", "4a", 0, 0, 0], ["Mg", "4c", 0, 0.542, 0.25], ["S", "4c", 0, 0.9521, 0.25], ["S", "8f", 0, 0.3844, 0.5535]], "relaxed_in": "r²SCAN+rVV10", "starting_structure": "a calculated one from the Open Quantum Materials Database"}, "ground_state": {"method": "r²SCAN+rVV10", "program": "our DFT code", "energy_above_hull_meV_per_atom": 40, "magnetic_order": "none"}, "run_times": {"this_property": ["Our DFT code, r²SCAN+rVV10 single point with Bader charges (12 atoms, 120 k-points): 28 s on 4 vCPUs (Intel Xeon)."]}}